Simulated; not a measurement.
{"property": "local vibrational modes of a defect", "host": "bulk 2H-MoS₂", "formula": "MoS2", "defect": "N on a site of S", "symbol": "N_S", "charge": "-1", "space_group_of_the_host": "P6_3/mmc", "series": ["Local modes of an atom on a site of S in bulk 2H-MoS₂", "Local modes of N_S in bulk 2H-MoS₂, by charge", "Local modes of N_S(-1) across hosts"], "method": "Every value is calculated by DFT, and not measured, in the plane-wave PAW program VASP 6.6.1, and is in the meta-GGA r²SCAN unless it's under another method's name. The cell has 72 sites, on the measured lattice (Physical Review B 65, 0921051, 2002), with one mean-value k-point, a cutoff of 500 eV and the PAW files Mo_sv_GW, N_GW_new and S_GW. Its charge has a uniform background, and its forces no correction for that. Each run began with a rough one in PBEsol, from neutral atoms, whose mismatch in charge can set off a BRMIX warning there. The form and spin that it starts from were the lowest at this charge in HSE06, in a search of many sites, shapes and spins in our DFT code, on an earlier build, in which this charge is stable for some Fermi levels. That leaves out states whose carrier spreads into the host's bands. Such a search misses a lower form in about 4% of cases. r²SCAN relaxed that start, and moved the light atom (N#1) by ±0.02 Å along three axes. The other force constants began as the perfect supercell's in r²SCAN, with guessed springs for new bonds. Those that a local mode needs were then calculated, by further moves along it, until at least 95% of it lay along calculated moves. That analysis is by our own code. To compare methods, the screened hybrid HSE06 and the GGAs PBEsol and RPBE were each set to relax the defect in that cell, and to move it there along the highest of those modes, up to three (only the highest of a degenerate set), allowing for a small change in their shape. All keep that one lattice. Each method's own would change its values. There is no dispersion term, spin–orbit coupling, temperature or zero-point expansion of the lattice.", "lab_check": "For modes of heavier atoms, r²SCAN passed a check against 45 measured lines in semiconductors, with none in an oxide. It found no mode for one. Its harmonic values of the rest were 2.0% off on average and 9% at worst, and its changes between defects in one host were 8% off, with the right sign in 269 of the 270 that were over 3%. HSE06 was about 2% off, and PBEsol and RPBE 3 to 4% too low. Over both H and heavier atoms, 45 isotope shifts were 4.6% off. Most of the measured lines were read in abstracts, reviews and tables, and no mode in a gap of the host's bands was among them.", "known_error": "In 95 defects in oxides, nitrides and other crystals with wide gaps, a cell of about twice this size changed local modes by 0.5% on average and 2.6% at most, but for one that relaxed otherwise. A 2×2×2 k-mesh changed those of about 120 defects by 0.2% on average and 3% at most. Harder PAW files at 950 eV changed 115 defects' modes by 0.5% on average and 7% at most. Moving every atom changed three defects' by at most 0.2%. A mode near a band's edge can count as local in one cell and not in another, and one can be missed if it's weakly localised, above all in a gap, or if it lies mostly on a displaced neighbour. Under 1,000 cm⁻¹ HSE06's values, which come from its forces, are now and then rough. ", "definitions": "A local mode here lies outside the perfect crystal's phonon bands (over 1% above their top, or in a gap and 2.5% clear of them), and has at least 30% of its kinetic energy on the light atoms and their neighbours. The defect's other atoms may have modes of their own, which are given apart, and only where they were calculated and lie over 2% above the bands. The point group is that of the atoms within about 3 Å of the defect, to 0.05 Å. Modes that it makes degenerate are given as one, at their mean, since the cell's shape and its k-points can split them, and can lower the point group too. Wavenumbers are harmonic unless they're called anharmonic, and are for each element's commonest isotope. Whether a mode shows in infrared absorption or Raman scattering isn't calculated. A light atom's force constants and own wavenumbers are with every other atom held, along its three principal axes, and aren't lines of a spectrum. Its quartiles are those of the wavenumbers among which its kinetic energy along that axis is shared once all atoms move. Inside the host's bands these are rough, since they rest mostly on the perfect crystal's force constants, and are no sharp lines. A small v is a vacancy.", "structure_in_r²SCAN": {"shape": "One N lies 0.53 Å from a 3-fold site of S, with 3 Mo at 2.02 Å.", "point_group": "C3v", "atoms_Å": {"N#1": "0.000 0.000 0.000", "Mo#2": "1.496 0.862 1.044", "Mo#3": "-1.497 0.862 1.043", "Mo#4": "-0.001 -1.727 1.044"}, "largest_force_left_eV/Å": 0.005}, "electrons_in_r²SCAN": {"net_spin_μB": 0, "least_gap_within_one_spin_at_the_k_point_eV": 1.14, "energies_of_other_net_spins_above_it_unrelaxed_eV": {"2 μB": 1.16}}, "top_of_the_host's_phonon_bands_in_r²SCAN": "476 cm⁻¹, from the force constants of a perfect cell of 120 sites. Those lack the long-range field of the longest longitudinal optical waves, which may lie higher, or in a gap. Without that field a gap among the optical bands can also close, and a mode in it then isn't listed.", "local_modes": [{"r²SCAN_wavenumber_cm⁻¹": 586, "degeneracy": 1, "lies": "23% above the host's phonon bands", "shares_of_its_kinetic_energy": {"N#1": 0.87, "Mo#2": 0.02, "Mo#3": 0.02, "Mo#4": 0.02}, "moves_for_a_longest_of_1": {"N#1": "-0.01 -0.01 -1.00", "Mo#2": "0.04 0.02 0.04", "Mo#3": "-0.03 0.02 0.04", "Mo#4": "0.00 -0.04 0.05"}, "changes_of_bonds_with_those_moves": {"N#1–Mo#2": 0.59, "N#1–Mo#4": 0.56, "N#1–Mo#3": 0.57}, "direction_of_N#1's_move": "1° from the c axis", "isotopes_in_r²SCAN": [{"change": "¹⁵N in place of ¹⁴N at N#1", "wavenumber_cm⁻¹": 569, "shift_cm⁻¹": -17.1}], "by_method_cm⁻¹": {"r²SCAN": 586, "HSE06": 595, "PBEsol": 572, "RPBE": 564}, "methods'_range_as_%_of_their_mean": 5.4}, {"r²SCAN_wavenumber_cm⁻¹": 552, "degeneracy": 2, "split_in_this_cell_into_cm⁻¹": [555, 550], "lies": "16% above the host's phonon bands", "shares_of_its_kinetic_energy": {"N#1": 0.92, "Mo#4": 0.02, "Mo#3": 0.02}, "isotopes_in_r²SCAN": [{"change": "¹⁵N in place of ¹⁴N at N#1", "wavenumber_cm⁻¹": 535, "shift_cm⁻¹": -17.0}], "by_method_cm⁻¹": {"r²SCAN": 555, "HSE06": 557, "PBEsol": 551, "RPBE": 539}, "methods'_range_as_%_of_their_mean": 3.3}, {"r²SCAN_wavenumber_cm⁻¹": 260, "degeneracy": 1, "lies": "in the gap between the host's phonon bands, from 241 to 287 cm⁻¹", "motion": "It's mostly a motion of other atoms, with under a tenth of its kinetic energy on N#1.", "shares_of_its_kinetic_energy": {"Mo#2": 0.21, "Mo#3": 0.21, "Mo#4": 0.21}, "moves_for_a_longest_of_1": {"N#1": "0.00 -0.01 0.59", "Mo#2": "0.88 0.48 0.04", "Mo#3": "-0.88 0.46 0.04", "Mo#4": "-0.01 -0.98 0.04"}, "changes_of_bonds_with_those_moves": {"N#1–Mo#2": 0.58, "N#1–Mo#4": 0.55, "N#1–Mo#3": 0.57}, "by_method_cm⁻¹": {"r²SCAN": 260, "HSE06": 264, "PBEsol": 254, "RPBE": 253}, "methods'_range_as_%_of_their_mean": 4.3}], "light_atoms_in_r²SCAN": [{"atom": "N#1", "neighbours_Å": {"Mo#2": 2.017, "Mo#4": 2.018, "Mo#3": 2.018}, "principal_axes": [{"axis": "0.01 0.01 1.00", "force_constant_eV/Å²": 15.9, "own_wavenumber_cm⁻¹": 556, "quartiles_cm⁻¹": [590, 590, 590]}, {"axis": "1.00 0.07 -0.01", "force_constant_eV/Å²": 14.8, "own_wavenumber_cm⁻¹": 537, "quartiles_cm⁻¹": [550, 550, 550]}, {"axis": "-0.07 1.00 -0.01", "force_constant_eV/Å²": 14.6, "own_wavenumber_cm⁻¹": 532, "quartiles_cm⁻¹": [550, 550, 550]}]}], "bonds_by_method_Å": {"mean from N#1 to Mo#2, Mo#4 and Mo#3": {"r²SCAN": 2.018, "HSE06": 2.009, "PBEsol": 2.014, "RPBE": 2.03}}, "host_crystal": {"primitive_cell_Å": ["3.1690 0.0000 0.0000", "-1.5845 2.7444 0.0000", "0.0000 0.0000 12.3240"], "supercell_matrices": {"72 sites": [[2, 4, 0], [2, -2, 0], [-1, 0, -1]]}}, "run_times": ["r²SCAN relaxation, force constants and local modes, in VASP, in the small cell (72 atoms): 1,785 s on 16 vCPUs (AMD EPYC).", "HSE06 relaxation and displacements, in VASP, in the small cell (72 atoms): 6,678 s on 32 vCPUs (AMD EPYC).", "PBEsol relaxation and displacements, in VASP, in the small cell (72 atoms): 545 s on 16 vCPUs (AMD EPYC).", "RPBE relaxation and displacements, in VASP, in the small cell (72 atoms): 1,046 s on 16 vCPUs (AMD EPYC).", "r²SCAN single point at another spin, in VASP, in the small cell (72 atoms): 307 s on 16 vCPUs (AMD EPYC)."]}